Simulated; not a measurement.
{"formula": "CsKIn2Cl4", "space_group": "P2/m", "property": "band gap", "method": {"name": "HSE06, without phonons or spin–orbit coupling, but for the values that name the coupling", "program": "dft", "known_error": "In our tests on 31 oxides and halides of Zn, Cd, Ga, In, Ge, Sn or Sb, HSE06's gap was nearly always narrower than the measured one, by 0.55 eV on average."}, "notes": ["Coordinates of k are in the reciprocal axes of the conventional cell."], "structure": {"cell": {"a": 7.868, "b": 4.582, "c": 7.999, "beta": 109.57}, "sites": [["Cs", "1a", 0, 0, 0], ["K", "1f", 0, 0.5, 0.5], ["In", "1e", 0.5, 0.5, 0], ["In", "1g", 0.5, 0, 0.5], ["Cl", "2m", 0.2525, 0, 0.7378], ["Cl", "2n", 0.2626, 0.5, 0.2692]], "relaxed_in": "r²SCAN+rVV10", "starting_structure": "a calculated one from the Alexandria database"}, "values": {"band_gap_eV": 3.15, "gap_type": "indirect", "valence_top_at": "zone-boundary point k = (0, 0.5, 0.5)", "conduction_bottom_at": "zone-boundary point k = (0.5, 0, 0)", "least_direct_gap_eV": 3.35, "least_direct_gap_at": "zone-boundary point k = (0.5, 0, 0)", "band_gap_with_spin_orbit_eV": 3.13}, "ground_state": {"method": "r²SCAN+rVV10", "program": "dft", "energy_above_hull_meV_per_atom": 125, "band_gap_eV": 2.54, "magnetic_order": "none"}, "notes_on_the_results": {"notes": ["The gap with spin–orbit coupling is HSE06's, less the 0.02 eV that the coupling takes from the gap in r²SCAN on this structure."]}, "run_times": {"this_property": ["HSE06 single point with band energies (8 atoms, 45 k-points, bands at 9 k-points): 19 s on 16 vCPUs (Intel Xeon).", "r²SCAN single point, 2 runs (8 atoms): 9 s (32 k-points) and 15 s (128 k-points) on 4 vCPUs (Intel Xeon).", "r²SCAN single point with band energies, 2 runs (8 atoms, 32 k-points): 18 s (bands at 53 k-points) and 21 s (bands at 100 k-points) on 4 vCPUs (Intel Xeon).", "r²SCAN+SOC single point with band energies (8 atoms, 32 k-points, with a search for the band edges over many further k-points): 12 s on 16 vCPUs (Intel Xeon).", "Together these used 12 vCPU-minutes.", "Of these, the runs added for a study of the band edges with spin–orbit coupling (methods run: r²SCAN, r²SCAN+SOC) used 7.4 vCPU-minutes.", "A calculation may also rest on runs that weren't added for it."]}}